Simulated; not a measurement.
{"formula": "Na2In(CO3)(PO4)", "space_group": "P2_1/m", "property": "electric field gradients and quadrupole couplings", "method": {"name": "r²SCAN", "program": "dft", "known_error": "In our tests on 74 crystals, 83 quadrupole couplings of various elements lay typically 10% from the measured ones, and within 25% four times in five, though small ones can be far off."}, "notes": ["The gradients are for atoms at rest. Vzz is the tensor's principal value of largest size. A coupling is the size of eQVzz/h, for the isotope's tabulated quadrupole moment Q (Stone, IAEA, INDC(NDS)-0833, 2021). A site's number counts its element's sites in the structure's order.", "Spin–orbit coupling is left out, which can move the gradients at and beside In. In our tests it moved some heavy elements' by next to nothing, and Bi's in Bi₂Se₃ by over half.", "The remaining notes are on the crystal's structure and ground state.", "The gap in r²SCAN is typically 20 to 30% too narrow, by our tests."], "caution": "Some of these results are doubtful; see the notes after them.", "structure": {"cell": {"a": 5.211, "b": 6.726, "c": 9.098, "beta": 89.16}, "sites": [["Na", "4f", 0.2337, 0.0028, 0.2149], ["In", "2e", 0.2177, 0.25, 0.6345], ["C", "2e", 0.2752, 0.25, 0.921], ["P", "2e", 0.7172, 0.25, 0.4218], ["O", "2e", 0.048, 0.25, 0.8642], ["O", "2e", 0.3154, 0.25, 0.0558], ["O", "2e", 0.4178, 0.25, 0.4296], ["O", "2e", 0.4659, 0.25, 0.8237], ["O", "2e", 0.8159, 0.25, 0.5815], ["O", "4f", 0.1855, 0.5658, 0.6606]], "relaxed_in": "r²SCAN", "starting_structure": "a calculated one from the Materials Project"}, "values": {"sites": {"Na": {"Vzz_1e21_V_per_m2": 0.91, "asymmetry": 0.9, "isotope": "23Na", "quadrupole_coupling_size_MHz": 2.28, "highest_NQR_line_MHz": 1.28}, "In": {"Vzz_1e21_V_per_m2": 2.77, "asymmetry": 0.62, "Vzz_axis": "at 53° to its shortest bond (to O)", "isotope": "115In", "quadrupole_coupling_size_MHz": 51.7, "highest_NQR_line_MHz": 8.35}, "C": {"Vzz_1e21_V_per_m2": 3.06, "asymmetry": 0.38}, "P": {"Vzz_1e21_V_per_m2": -1.2, "asymmetry": 0.48}, "O1": {"Vzz_1e21_V_per_m2": 11.9, "asymmetry": 0.54, "isotope": "17O", "quadrupole_coupling_size_MHz": 7.36, "highest_NQR_line_MHz": 2.1}, "O2": {"Vzz_1e21_V_per_m2": -13.4, "asymmetry": 0.76, "isotope": "17O", "quadrupole_coupling_size_MHz": 8.3, "highest_NQR_line_MHz": 2.29}, "O3": {"Vzz_1e21_V_per_m2": 9.29, "asymmetry": 0.59, "isotope": "17O", "quadrupole_coupling_size_MHz": 5.75, "highest_NQR_line_MHz": 1.63}, "O4": {"Vzz_1e21_V_per_m2": 12.1, "asymmetry": 0.28, "isotope": "17O", "quadrupole_coupling_size_MHz": 7.51, "highest_NQR_line_MHz": 2.22}, "O5": {"Vzz_1e21_V_per_m2": 8.62, "asymmetry": 0.61, "isotope": "17O", "quadrupole_coupling_size_MHz": 5.34, "highest_NQR_line_MHz": 1.51}, "O6": {"Vzz_1e21_V_per_m2": 9.59, "asymmetry": 0.35, "isotope": "17O", "quadrupole_coupling_size_MHz": 5.94, "highest_NQR_line_MHz": 1.74}}}, "ground_state": {"method": "r²SCAN", "program": "dft", "energy_above_hull_meV_per_atom": 20, "magnetic_order": "none"}, "notes_on_the_results": {"notes": ["By Löwdin's projections, In's p orbital along the axis of Vzz holds 0.38 electrons, and the two across it 0.38 each on average. These counts move charge from anions to cations, so they compare only between sites with like neighbours, and to about 0.03 electron. In our tests an imbalance of under 0.2 electron followed the gradient poorly.", "Where the asymmetry is near 1, Vzz's sign and axis say little."]}, "run_times": {"this_property": ["r²SCAN single point with electric field gradients (24 atoms, 120 k-points): 6 s on 16 vCPUs (AMD EPYC).", "r²SCAN single point (24 atoms, 120 k-points): 34 s on 16 vCPUs (Intel Xeon).", "Together these used 11 vCPU-minutes."]}}